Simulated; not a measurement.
{"formula": "SrCaNF", "space_group": "R3m", "property": "point defect", "of": {"defect": "Co on Ca's site"}, "method": {"name": "r²SCAN supercell at one k-point, searched from several starting structures in PBEsol, relaxed in VASP, given its energies by single points in our DFT code, corrected for its size, and set against HSE06's band edges", "program": "VASP 6.6.1 for the supercells' structures, with our DFT code for their energies, our DFT code for the band edges and the permittivity, and pydefect 0.10.1 for the correction", "known_error": "Twenty-nine levels of Ti to Cu, nearly all in tetrahedral semiconductors, were 0.2 eV from measured ones on average, but both in gaps of over 3.5 eV were 0.8 too high; formation energies were 0.5 eV off for Schottky and Frenkel pairs, nearly all in halides, and a like calculation of neutral oxygen vacancies was 0.8 eV off. All those tests but the oxygen vacancies' had VASP's energies for the supercells, and not our DFT code's. The cells weren't relaxed again in our DFT code, which would usually change the energies only slightly. A capture's relaxation and emission peak are more sensitive to that."}, "notes": ["Charges from +3 to −3 were calculated, in a supercell of 48 atoms whose images lie 9.6 Å apart. There, at one mean-value k-point, away from Γ, VASP relaxed 39 defect structures with PBEsol, and then, with r²SCAN, the best at each charge that the defect held. A relaxation stops, often at its first step in the second functional, once it is predicted to gain under 4 meV more in the first or 8 meV in the second, and that gain is counted. One that runs out of steps may have up to 50 meV left. The size correction (after Kumagai and Oba) uses a static permittivity of 12 to 22 by axis.", "Where Co has a partly filled d or f shell, its levels are less sure, since r²SCAN misplaces such a shell.", "The remaining notes are on the crystal's structure and ground state.", "The gap in r²SCAN is typically 20 to 30% too narrow, by our tests."], "caution": "Some of these results are doubtful; see the notes after them.", "values": {"host_band_gap_eV": 2.85, "stable_charges": [3, 2, 1, 0, -1], "transition_levels": [{"charges": "+3/+2", "above_valence_band_eV": 0.47, "below_conduction_band_eV": 2.38}, {"charges": "+2/+1", "above_valence_band_eV": 0.75, "below_conduction_band_eV": 2.1}, {"charges": "+1/0", "above_valence_band_eV": 1.7, "below_conduction_band_eV": 1.15}, {"charges": "0/-1", "above_valence_band_eV": 2.29, "below_conduction_band_eV": 0.56}], "formation_energy_with_fermi_level_at_valence_band_top_eV": {"+3": -1.11, "+2": -0.64, "+1": 0.11, "0": 1.81, "-1": 4.11, "-2": 7.24, "-3": 10.77}, "formation_energy_with_fermi_level_in_mid_gap_eV": 1.54, "growth_for_these_energies": {"favours_the_defect": "most", "chemical_potentials_from_elements_at_0_K_eV": {"Co": -0.27, "Ca": -0.98}, "in_equilibrium_with": ["the phases into which the crystal would decompose, in its place", "N₂ gas at 1000 K and 1 bar", "solid Ca₂NF from the Materials Project", "solid Sr₂NF (structure by analogy)", "solid SrF₂ from the Materials Project", "solid SrCa₄Co₂N₄ (structure by analogy)"]}, "unpaired_electrons": {"+3": 2, "+2": 3, "+1": 4, "0": 3, "-1": 2}, "capture_of_a_carrier": {"charge_before": 0, "captures": "hole", "zero_phonon_line_eV": 1.7, "relaxation_energy_eV": 0.74, "mean_phonon_energy_meV": 55, "huang_rhys_factor": 13.4, "classical_barrier_to_nonradiative_capture_eV": 0.31, "emission_peak_if_radiative_eV": 0.96, "emission_width_at_300_K_eV": 0.54}}, "structure": {"cell": {"a": 3.644, "c": 17.791}, "sites": [["Sr", "3a", 0, 0, 0], ["Ca", "3a", 0, 0, 0.4805], ["N", "3a", 0, 0, 0.7462], ["F", "3a", 0, 0, 0.2378]], "relaxed_in": "r²SCAN", "starting_structure": "a calculated one from the Open Quantum Materials Database"}, "ground_state": {"method": "r²SCAN", "program": "our DFT code", "energy_above_hull_meV_per_atom": 21, "magnetic_order": "none"}, "notes_on_the_results": {"notes": ["Aligned by the mean electrostatic potential, HSE06's valence-band top lies 0.52 eV below r²SCAN's, and its conduction-band bottom 0.12 eV above r²SCAN's, whose gap is 2.21 eV with the supercell's settings. Unless it is said below, a deep level stays put while those edges move, so its depth changes by that edge's shift.", "The formation energies and levels are from single points in our DFT code with r²SCAN, at the same k-point, on the structures that VASP relaxed: the perfect cell's and the defect's at charges of +3, +2, +1, 0, −1, −2 and −3. The elements' energies are our DFT code's too, as the chemical potentials are. The structures, the spins, the orbitals that decide which states count and the relaxation that follows a capture are VASP's. So are r²SCAN's own gap and band edges above, and the energy by which the perfect crystal traps a carrier, which therefore compares only roughly with the energies here.", "At a charge of +1, with four unpaired electrons and 74% of the atoms' spin on one Co, it has 3 N at 1.89 Å, where Ca had 3 N at 2.42 Å and 3 F at 2.65 Å (of which 3 F are now 3.43 Å away), and lies 0.8 Å off the site. At a charge of 0, with three unpaired electrons and 85% of the atoms' spin on one Co, it has 3 N at 1.95 to 2.06 Å, where Ca had 3 N at 2.42 Å and 3 F at 2.65 Å (of which 3 F are now 3.43 to 3.49 Å away), and lies 0.8 Å off the site. At a charge of +2, with three unpaired electrons and 75% of the atoms' spin on one Co, it has 3 N at 1.80 Å, where Ca had 3 N at 2.42 Å and 3 F at 2.65 Å (of which 3 F are now 3.43 to 3.48 Å away), and lies 0.8 Å off the site. At a charge of +3, with two unpaired electrons and 73% of the atoms' spin on one Co, it has 3 N at 1.72 Å, where Ca had 3 N at 2.42 Å and 3 F at 2.65 Å (of which 3 F are now 3.46 Å away), and lies 0.8 Å off the site. At a charge of −1, with two unpaired electrons and 93% of the atoms' spin on one Co, it has 3 N at 2.09 Å, where Ca had 3 N at 2.42 Å and 3 F at 2.65 Å (of which 3 F are now 3.45 Å away), and lies 0.8 Å off the site.", "These energies put the crystal 21 meV per atom above its competing phases of other formulas, which is within the functional's error, so it is taken as level with them, which narrows the chemical potentials' range or fixes them.", "At a charge of 0 the defect can capture a hole from the valence-band top, which frees 1.70 eV. The atoms then move, by 1.5 amu^½ Å in mass-weighted distance, and give 0.74 eV to phonons, so the emission peaks at 0.96 eV. Of that relaxation, 0.35 eV is the correction for the cell's size, mostly for the ions' polarisation beyond it. The motion and its forces are only those within the cell. By the forces that set off that motion, the phonons' mean energy is 55 meV, and so the Huang–Rhys factor is 13. That makes the band 0.48 eV wide at half its height in the cold, and 0.54 eV at 300 K. The two states' parabolas cross 0.31 eV up, which is the classical barrier to capture without light. Any error in HSE06's gap passes into these energies. Stiff modes rule the phonons' mean energy, so the Huang–Rhys factor is a lower bound. This isn't the light of a transition within Co's own d or f shells, which wasn't calculated. The hole is taken from its band's edge, though by this method it first traps itself in this crystal, by 0.49 eV, which would lower the zero-phonon line by as much. In our tests in GaN, this method's emission peaks were 0.15 to 0.9 eV too low.", "F₂ and N₂ are taken as no richer than at 1000 K and 1 bar, and all else is at 0 K. With the Fermi level less than 0.37 eV above the valence-band top its energy is below zero, so it would form until it had pushed the Fermi level back.", "The level (+3/+2) lies inside r²SCAN's own valence band, and would leave the gap if it moved with that edge to HSE06's. By this method, the last hole at a charge of +3 is bound hardly more deeply, if at all, than one that traps itself in the perfect crystal, which gains 0.49 eV with its self-interaction avoided. So it may belong or pass to the host, and that charge may not be stable. Only the nearest neighbours are listed, so longer bonds may be left out. HSE06 often makes so wide a gap too narrow, by a few tenths of an eV or, in the widest, by over 2 eV, so levels may lie further from one edge or both than is given, and one just inside the true gap may be missed. The edges' error also passes into the formation energies of charged states, and of those with a shallow or localised carrier."]}, "run_times": {"this_property": ["Our DFT code, r²SCAN single point (4 atoms, 196 k-points): 6 s on 4 vCPUs (Intel Xeon).", "Our DFT code, HSE06 single point with band energies (4 atoms, 196 k-points, bands at 2 k-points): 16 s on 16 vCPUs (AMD EPYC).", "Our DFT code, r²SCAN single point with band energies (4 atoms, 256 k-points, bands at 4 k-points): 6 s on 4 vCPUs (Intel Xeon).", "Our DFT code, r²SCAN DFPT Γ-point phonons, permittivity and Born charges with their ground state (4 atoms, 242 k-points, further k-points of its own for the field's response): 27 s on 4 vCPUs (Intel Xeon).", "pydefect, finite-size charge corrections, 48 runs: 1 to 3 s each on 4 vCPUs, summing to 91 s.", "Our DFT code, r²SCAN single point, 8 runs (48 atoms, 1 k-point): from 29 s to 2.2 min (spin-polarised, charged cell) on 4 vCPUs (Intel Xeon), summing to 9.4 min.", "Its runs, timed or not, include those on the perfect crystal, and any on an element, but not those behind its hull of competing phases."]}}